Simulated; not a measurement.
{"formula": "Li3OsO4", "space_group": "P2/c", "property": "electric field gradients and quadrupole couplings", "method": {"name": "r²SCAN", "program": "dft", "known_error": "These runs use the DFT code's usual PAW data, as the ground state did."}, "notes": ["The gradients are for atoms at rest. Vzz is the tensor's principal value of largest size. A coupling is the size of eQVzz/h, for the isotope's tabulated quadrupole moment Q (Stone, IAEA, INDC(NDS)-0833, 2021). A site's number counts its element's sites in the structure's order.", "Spin–orbit coupling is left out, which can move the gradients at and beside Os. In our tests it moved some heavy elements' by next to nothing, and Bi's in Bi₂Se₃ by over half.", "We haven't compared a gradient at Os with measurement, so the known error doesn't cover it.", "The gradients are those of the magnetic state, whose order, uneven filling of the orbitals or slight distortion can give a site a gradient or an asymmetry that the structure's symmetry forbids. Where it makes a site's atoms differ, the largest is given. An NQR line leaves out the hyperfine field of that order, which would split it.", "The gradient at Os depends on how its open d shell is filled, which spin–orbit coupling, left out here, can change. In our tests on four salts of Fe with nearly degenerate d orbitals, the splittings were mostly 1.6 to 3 times too large.", "The remaining notes are on the crystal's structure and ground state.", "With spin–orbit coupling a gap in r²SCAN is usually too narrow, so it needn't be nearer the real one than the gap without.", "The magnetic orders were compared without spin–orbit coupling, which is strong on Os, and can change which is lowest.", "r²SCAN can choose the wrong magnetic order, or give one to a crystal that really has none."], "caution": "Some of these results are doubtful; see the notes after them.", "values": {"sites": {"Li1": {"Vzz_1e21_V_per_m2": -0.112, "asymmetry": 0.13, "isotope": "7Li", "quadrupole_coupling_size_MHz": 0.109, "highest_NQR_line_MHz": 0.054}, "Li2": {"Vzz_1e21_V_per_m2": 0.115, "asymmetry": 0.1, "isotope": "7Li", "quadrupole_coupling_size_MHz": 0.111, "highest_NQR_line_MHz": 0.056}, "Li3": {"Vzz_1e21_V_per_m2": -0.03, "asymmetry": 0.1, "isotope": "7Li", "quadrupole_coupling_size_MHz": 0.029, "highest_NQR_line_MHz": 0.015}, "Os": {"Vzz_1e21_V_per_m2": 4.77, "asymmetry": 0.02, "Vzz_axis": "at 76° to its shortest bond (to O)", "isotope": "189Os", "quadrupole_coupling_size_MHz": 99.2, "highest_NQR_line_MHz": 49.6}, "O1": {"Vzz_1e21_V_per_m2": 6.42, "asymmetry": 0.26, "isotope": "17O", "quadrupole_coupling_size_MHz": 3.97, "highest_NQR_line_MHz": 1.18}, "O2": {"Vzz_1e21_V_per_m2": -5.62, "asymmetry": 0.82, "isotope": "17O", "quadrupole_coupling_size_MHz": 3.48, "highest_NQR_line_MHz": 0.947}}}, "structure": {"cell": {"a": 5.088, "b": 5.909, "c": 5.105, "beta": 109.88}, "sites": [["Li", "2e", 0, 0.0949, 0.25], ["Li", "2e", 0, 0.6392, 0.25], ["Li", "2f", 0.5, 0.8834, 0.25], ["Os", "2f", 0.5, 0.3575, 0.25], ["O", "4g", 0.2575, 0.1376, 0.0186], ["O", "4g", 0.2742, 0.39, 0.4963]], "relaxed_in": "r²SCAN", "starting_structure": "a calculated one from the Open Quantum Materials Database"}, "ground_state": {"method": "r²SCAN", "program": "dft", "energy_above_hull_meV_per_atom": 9, "magnetic_order": "antiferromagnetic"}, "notes_on_the_results": {"notes": ["By Löwdin's projections in the DFT code, Os's d orbitals hold 5.80 electrons, and dxy + dx²−y² − (dxz + dyz)/2 − dz² is +0.02, with z along the axis of Vzz. These counts move charge from anions to cations, so they compare only between sites with like neighbours, and to about 0.03 electron. A positive imbalance makes Vzz more positive, but uneven p orbitals, which aren't counted, often outweigh it.", "Where the asymmetry is near 1, Vzz's sign and axis say little.", "The remaining notes are on the crystal's structure and ground state.", "The crystal lies 9 meV per atom above another structure of this formula, one from our own calculations in space group P-1.", "Without a U, the gap in r²SCAN of a compound with moments on an open d shell can be several times too narrow."]}, "run_times": {"this_property": ["r²SCAN single point with electric field gradients (32 atoms, 144 k-points, spin-polarised): 53 s on 4 vCPUs (Intel Xeon).", "r²SCAN single point (32 atoms, 144 k-points, spin-polarised): 19 s on 16 vCPUs (AMD EPYC).", "Together these used 8.6 vCPU-minutes."]}}